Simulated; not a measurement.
{"formula": "ClF3", "space_group": "Pnma", "property": "relaxed structure and formation energy", "method": {"name": "r²SCAN+rVV10", "program": "dft", "known_error": "On crystals of molecules or chains in our tests, it missed measured formation enthalpies by 0.07 eV per atom and volumes by 3% on average; but in 131 F-rich crystals, r²SCAN+rVV10, mostly without a U, made every volume smaller than the measured one, by 6% on average. Its competing phases and elements may have used any of our builds. Put on one zero, their energies agreed within 0.13 meV per atom in nine of ten, but about one magnetic run in fifty ended in another state."}, "notes": ["A learned potential took the relaxation's first steps, and DFT finished it. No distortion of lower symmetry was looked for, except any that an order of spins or orbitals brings, so the crystal may be unstable against one.", "The hull is built from a list of measured and predicted phases of these elements, in the same method. Most of those were relaxed by a learned potential and then loosely by DFT, which in a few left the potential's cell as it was.", "The cohesive energy is relative to free atoms, and not to free molecules.", "A label such as F1 counts that element's sites, in the structure's order.", "The formation energy is relative to Cl₂ molecules and F₂ molecules.", "In a crystal of molecules, the gap in r²SCAN+rVV10 was typically 35 to 45% narrower than by G₀W₀ in our tests."], "structure": {"cell": {"a": 8.472, "b": 6.02, "c": 4.336}, "sites": [["Cl", "4c", 0.16, 0.25, 0.1109], ["F", "4c", 0.0432, 0.25, 0.4044], ["F", "8d", 0.1525, 0.5376, 0.1283]], "relaxed_in": "r²SCAN+rVV10", "before_relaxation": {"source": "a calculated one from the Materials Project", "space_group": "Pnma", "cell": {"a": 8.573, "b": 6.052, "c": 4.397}, "sites": [["Cl", "4c", 0.1603, 0.25, 0.1147], ["F", "4c", 0.044, 0.25, 0.4033], ["F", "8d", 0.153, 0.5361, 0.1314]]}}, "values": {"formation_energy_eV_per_atom": -0.734, "energy_above_hull_meV_per_atom": 0, "cohesive_energy_eV_per_atom": 1.73, "band_gap_eV": 3.22, "gap_is_direct": false, "least_direct_gap_eV": 3.24, "density_g_per_cm3": 2.78, "volume_Å3_per_atom": 13.82, "magnetic_order": "none", "dimensions_of_bonding": 0, "is_polar": false, "nearest_neighbours_Å": {"Cl–F": 1.61}, "neighbours": {"Cl": "3 F (1 at 1.61 and 2 at 1.73 Å)", "F1": "1 Cl at 1.61 Å", "F2": "1 Cl at 1.73 Å"}, "lowest_mixture_of_other_formulas": [{"formula": "ClF5", "space_group": "Cmc2_1", "share_of_atoms": 0.9, "formation_energy_eV_per_atom": -0.723, "structure_is_from": "the Materials Project"}, {"formula": "Cl2", "space_group": "Cmce", "share_of_atoms": 0.1, "formation_energy_eV_per_atom": -0.207, "structure_is_from": "the Materials Project"}], "energy_above_that_mixture_meV_per_atom": -63}, "measured": ["Measured: density 2.53 g/cm³ (solid, 153 K).", "Measured on ClF3 (P21/c): volume 16.09 Å³/atom (diffraction)."], "notes_on_the_results": {"notes": ["The strongest bonds, judged by their lengths, form separate ClF₃ groups, and the shortest contact between those is F–F at 2.56 Å.", "Another structure of this formula, one built by analogy with a form of BrF₃, in space group Cmc2_1, is level with the crystal, and its volume is about 2% larger.", "No moments survive from a start with parallel spins.", "The band gap is indirect, from a point near k = (0, 0, 0.26) to a point near k = (0, 0.31, 0.38). The least direct gap lies at a point near k = (0, 0.27, 0.36). Here k is in the reciprocal axes of the conventional cell."]}, "run_times": {"relaxation_and_ground_state": ["r²SCAN+rVV10 single point (16 atoms, 36 k-points, spin-polarised): 18 s on 4 vCPUs (AMD EPYC).", "r²SCAN+rVV10 relaxation, 2 runs (16 atoms): 9 s (36 k-points, 10 steps) and 10 s (180 k-points, 2 steps) on 16 vCPUs (AMD EPYC).", "r²SCAN+rVV10 single point with band energies (16 atoms, 54 k-points, bands at 72 k-points): 6 s on 16 vCPUs (AMD EPYC).", "r²SCAN+rVV10 single point with band energies, 2 runs (16 atoms, 54 k-points): 8 s (bands at 16 k-points) and 12 s (bands at 27 k-points) on 4 vCPUs (AMD EPYC).", "Together these used 9.2 vCPU-minutes."]}}